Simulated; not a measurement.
{"formula": "LiBaAgSiS4", "space_group": "I-4", "property": "band gap", "method": {"name": "HSE06, without phonons or spin–orbit coupling, but for the values that name the coupling", "program": "dft", "known_error": "In our tests on 80 compounds of Cu or Ag, HSE06 missed the measured gap by 0.35 eV on average, and was usually too narrow."}, "notes": ["Coordinates of k are in the reciprocal axes of the conventional cell."], "structure": {"cell": {"a": 6.66, "c": 8.102}, "sites": [["Li", "2a", 0, 0, 0], ["Ag", "2b", 0, 0, 0.5], ["Ba", "2c", 0, 0.5, 0.25], ["Si", "2d", 0, 0.5, 0.75], ["S", "8g", 0.1776, 0.3073, 0.9009]], "relaxed_in": "r²SCAN", "starting_structure": "a calculated one from the Open Quantum Materials Database"}, "values": {"band_gap_eV": 3.0, "gap_type": "direct", "valence_top_at": "zone-boundary point k = (0, 0, 1)", "conduction_bottom_at": "zone-boundary point k = (0, 0, 1)", "least_direct_gap_eV": 3.0, "band_gap_with_spin_orbit_eV": 2.99}, "ground_state": {"method": "r²SCAN", "program": "dft", "energy_above_hull_meV_per_atom": 0, "band_gap_eV": 2.38, "magnetic_order": "none"}, "notes_on_the_results": {"notes": ["The gap with spin–orbit coupling is HSE06's, less the 0.01 eV that the coupling takes from the gap in r²SCAN on this structure."]}, "run_times": {"this_property": ["HSE06 single point with band energies (8 atoms, 4×4×4 k-mesh, bands at 1 k-point): 15 s on 16 vCPUs (Intel Xeon).", "r²SCAN+SOC single point with band energies (8 atoms, 4×4×4 k-mesh, with a search for the band edges over many further k-points): 22 s on 16 vCPUs (Intel Xeon).", "Together these used 9.9 vCPU-minutes.", "Of these, the runs added for a study of the band edges with spin–orbit coupling (methods run: r²SCAN+SOC) used 5.9 vCPU-minutes.", "A calculation may also rest on runs that weren't added for it."]}}